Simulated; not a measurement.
{"formula": "K2AgSnBr6", "space_group": "I4/m", "property": "optical response and colour of a metal", "method": {"name": "r²SCAN+rVV10", "program": "dft", "known_error": "In our tests on 21 metals, its reflectance near 633 nm missed the measured one by 4 percentage points in the median, but by 19 to 28 in copper, TiN and AuAl₂, and in an earlier test by 38 in VN."}, "notes": ["The spectrum is that of independent particles, without local fields or spin–orbit coupling. The free electrons' damping isn't calculated, but taken as 0.1 eV. The transitions between bands are smeared by 0.1 eV, and their lifetimes, which would smooth peaks and dips, are left out.", "A reflectance is a flat surface's at normal incidence, and the colour is that of its mirror reflection in daylight. They and ε are means over polarisations. The film is free-standing and has that mean ε, and the sunlight is AM1.5G. The sphere is far smaller than the wavelength, and a value for a range is a mean over photon energy. The dip is the lowest clear local minimum from 390 to 750 nm, and its place is only rough.", "The lowest plasmon is taken as the first energy at which ε₁ rises through zero with an ε₂ under 2, or under 5 if that zero is sharp. The strongest peak of energy loss can lie far higher."], "caution": "The crystal's structure or ground state is in some doubt; see the notes after the results.", "values": {"unscreened_plasma_energy_of_free_electrons_eV": 2.03, "least_unscreened_plasma_energy_over_polarisations_eV": 1.93, "polarisation_of_plasmon_and_onset": "along c", "lowest_plasmon_eV": 0.98, "interband_onset_eV": 1.56, "width_of_clear_window_above_plasmon_eV": 0.58, "reflectance_percent": {"450 nm": 13, "550 nm": 8, "633 nm": 16, "650 nm": 18}, "permittivity_at_633_nm": {"ε1": 2.0, "ε2": 3.0}, "dip_in_reflectance": {"wavelength_nm": 580, "reflectance_percent": 8}, "interband_ε2": {"0.5 eV": 0.0, "0.75 eV": 0.0, "1 eV": 0.0, "1.25 eV": 0.04, "1.5 eV": 0.84, "2 eV": 2.4, "3 eV": 1.4, "5 eV": 3.9}, "colour_CIELAB": {"L*": 38, "a*": 7, "b*": -9, "C*": 12}, "sunlight_absorbed_by_an_opaque_piece_percent": 82, "daylight_through_a_10_nm_film_percent": 87, "width_of_hyperbolic_range_eV": 0.02, "absorption_of_a_small_sphere_in_water_um2_per_um3": {"400 to 700 nm": 9.1, "700 to 1350 nm": 2.7}, "mean_interband_ε2_from_800_to_2500_nm": 0.13}, "structure": {"cell": {"a": 7.559, "c": 11.11}, "sites": [["K", "4d", 0, 0.5, 0.25], ["Ag", "2a", 0, 0, 0], ["Sn", "2b", 0, 0, 0.5], ["Br", "4e", 0, 0, 0.251], ["Br", "8h", 0.1857, 0.3126, 0]], "relaxed_in": "r²SCAN+rVV10", "starting_structure": "a calculated one from the Open Quantum Materials Database"}, "ground_state": {"method": "r²SCAN+rVV10", "program": "dft", "energy_above_hull_meV_per_atom": 37, "magnetic_order": "none"}, "notes_on_the_results": {"notes": ["The free electrons' plasma energy is 2.03 eV (1.9 across c and 2.2 along c). The plasmon is given for light polarised along c, where the crystal conducts best. With the transitions between bands, the lowest plasmon lies at 0.98 eV, where that polarisation's ε₁ rises through zero and ε₂, with the free electrons' part, is 0.52. By axis, the lowest plasmons are: 0.86 eV across c and 0.98 eV along c.", "Up to 8 eV, the mean ε₂ of the transitions between bands has local peaks of 3.7 at 1.8 eV, 2.3 at 2.7 eV and 4.2 at 5.2 eV. For light polarised along c, the ε₂ of the transitions between bands first reaches 1 at 1.56 eV. It stays under 1 from the plasmon up to 1.56 eV, which is a clear window of 0.58 eV.", "At 633 nm, depending on the polarisation, it reflects 14% across c and 19% along c, a contrast of 6 points by the unrounded values.", "Between 0.5 and 5 eV, a small sphere of it in water absorbs with its most prominent peak at 0.67 eV, where its cross-section for each volume is 42 μm² per μm³ and ε is −3.3 + 1.2i for the polarisation that absorbs most. The sphere's plasmon needs ε₁ near −3.5 and a small ε₂.", "From 0.87 eV to 0.98 eV, ε₁ is negative for one polarisation and positive for another. But to count as hyperbolic it has to be larger in size than ε₂ in both, and no such range is 0.05 eV wide. Within that stretch it comes nearest at 0.92 eV, where ε is 0.66 + 0.47i across c and −0.75 + 0.63i along c.", "The remaining notes are on the crystal's structure and ground state.", "In our runs, under 1% of the halogen-rich crystals that began from a measured structure were metals without moments. So the real crystal may distort, split its valences or take moments, and have a gap, though HSE06 seldom opened one in such a metal's own structure."]}, "run_times": {"this_property": ["r²SCAN+rVV10 single point with independent-particle optics (10 atoms, 200 k-points, 100-point k-mesh for the optics, 133 bands, k·p interpolation between the k-points): 1.7 min on 4 vCPUs (Intel Xeon)."]}}